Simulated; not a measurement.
{"formula": "Na3AgF7", "space_group": "Cm", "property": "magnetic ground state among collinear orders", "method": {"name": "r²SCAN", "program": "dft", "known_error": "On insulators without a U in our tests, it told rightly whether a magnet has a net moment or is an antiferromagnet in 124 of 135, missed measured ordered moments by 0.4 μB on average, and gave an order to 9 of 22 that really have none. Its competing phases and elements may have used any of our builds. Put on one zero, their energies agreed within 0.13 meV per atom in nine of ten, but about one magnetic run in fifty ended in another state."}, "notes": ["The moments are spins alone, and a site's is that within a sphere whose radius is about 0.4 of its atom's shortest bond.", "A label such as F1 counts that element's sites, in the structure's order."], "caution": "Some of these results are doubtful; see the notes after them.", "values": {"magnetic_order": "antiferromagnetic", "kind_of_order_is_decided_in_this_method": true, "net_moment_μB_per_formula_unit": 0.0, "site_moments_μB": {"Ag": [0.4, -0.4], "F1": [0.21, -0.21], "F2": [0.22, -0.22], "F3": [0.04, -0.04], "F4": [0.04, -0.04], "F5": [0.03, -0.03]}, "list_of_orders": [{"order": "the ground state's order (spins opposed in all of the Ag–Ag pairs at 5.43 Å and none at 6.04 Å)", "energy_meV_per_magnetic_atom": -3.6}, {"order": "spins opposed in all of the Ag–Ag pairs at 5.43 Å and all at 6.04 Å", "energy_meV_per_magnetic_atom": -3.2}, {"order": "spins opposed in half of the Ag–Ag pairs at 5.43 Å and none at 6.04 Å", "energy_meV_per_magnetic_atom": -1.6}, {"order": "spins opposed in half of the Ag–Ag pairs at 5.43 Å and all at 6.04 Å", "energy_meV_per_magnetic_atom": -1.3}, {"order": "parallel spins", "energy_meV_per_magnetic_atom": 0}]}, "structure": {"cell": {"a": 7.947, "b": 7.407, "c": 6.041, "beta": 122.16}, "sites": [["Na", "2a", 0, 0, 0], ["Na", "4b", 0.0047, 0.2719, 0.5417], ["Ag", "2a", 0.4945, 0, 0.0344], ["F", "2a", 0.3409, 0, 0.233], ["F", "2a", 0.6682, 0, 0.8643], ["F", "2a", 1.0007, 0, 0.6465], ["F", "4b", 0.1387, 0.3028, 0.2743], ["F", "4b", 0.3546, 0.1932, 0.7882]], "relaxed_in": "r²SCAN", "starting_structure": "a calculated one from the Alexandria database"}, "ground_state": {"method": "r²SCAN", "program": "dft", "energy_above_hull_meV_per_atom": 36}, "notes_on_the_results": {"notes": ["By their coarse meshes of k-points, the list's energies can be several meV off.", "Spins are opposed in all of the Ag–Ag pairs at 5.43 Å and in none at 6.04 Å. The spins form alternating (010) layers, 3.7 Å apart.", "This is the lowest state found from seven collinear starts. The list's distances and energies, per Ag, are from rougher runs with fewer k-points, on the structure relaxed from parallel spins. With the full k-points, and relaxed only where that promised a gain, this state lies 3.6 meV per Ag below parallel spins. Relaxing this order promised next to no gain, so its structure is the one to which the parallel start relaxed. The list leaves out further states, from +0.1 up.", "Without a U, the gap in r²SCAN of a compound with moments on an open d shell can be several times too narrow."]}}